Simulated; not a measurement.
{"material": "Ni(111) on MoN(0001) (δ-MoN structure)", "family": "metal films on conducting carbides and nitrides", "design": {"metal": "Ni(111)", "substrate": "MoN(0001)"}, "interface": "Ni(111) on MoN(0001) (δ-MoN structure)", "metal_structure": "fcc", "model": "A clean film on a clean face, at 0 K. It is strained to a common cell with at least six of its atoms to a layer, and never to a smaller one or a multiple of that, even where the two lattices match, so it usually meets the face at many different sites. The work of adhesion is the work to part them, or twice the metal's surface energy if that is less. The contact angle follows from it by the Young–Dupré equation.", "method": "r²SCAN+rVV10 with PAW at 450 eV, in the DFT code. The learned potential PET-MAD searched for the face's reconstruction and the film's placing, and DFT relaxed the lowest that it found, with the ceramic's lower half held and the film's outer layers rigid. There is no dipole correction. Each material's crystal and surface energy, and an insulator's band edges, were calculated once beforehand, and aren't among this design's timed runs.", "check_against_measurements": {"summary": "The work of adhesion was compared with published wetting, mostly read at second hand (Samsonov 1980, Xiao 1996, Nicholas 1998, Frage 2002, and others). Nearly all is of liquid drops, whose works were divided by 0.78, the median ratio of the liquids' measured tensions to the calculated surface energies. Only six pairs on these crystals were scored, too few for a verdict. Changes between Ag, Cu, Co and Ni on TiN were 0.89 J/m² off, against 1.68 for predicting none. The one change of substrate was 2.7 J/m² off, against a single doubtful angle for Co on ZrN, so the least change is supported only for a change of metal. On TiN and TiC, Ag, Cu, Co and Sn came out 0.5 to 1.2 J/m² too high. Pairs that reacted in the laboratory or were disputed were left out, though some are allowed here, such as Co on TiC. The angle was not scored, and the height is unchecked. Those six are all on the rock salt structure. Two that were found later, Cu on Mo₂C and Ag on Ti₂SnC, were missed by 0.1 and 0.2 J/m². The second was calculated to wet fully, so its value is just twice silver's surface energy. The other structures are unchecked, as are films of Sb, Bi and compounds.", "properties": {"work of adhesion": {"bar": "missed, with an error in a change of 1.30 J/m² where at most 0.45 was allowed, on 4 independent changes where 8 were needed", "least_change_taken_as_resolved": "1.5 J/m²"}}}, "warnings": ["The pair was screened for reactions by a potential with no spin, which can miss this metal's."], "work_of_adhesion_J_per_m2": 3.63, "work_to_part_J_per_m2": 3.63, "work_to_part_before_sides_relax_J_per_m2": 4.08, "work_to_part_by_PET_MAD_J_per_m2": 3.25, "given_back_as_sides_relax_J_per_m2": {"film": 0.17, "ceramic": 0.29}, "contact_angle_degrees": 62, "metal_surface_energy_J_per_m2": 2.47, "ceramic_surface_energy_mean_of_both_faces_J_per_m2": 2.77, "first_layer_above_highest_ceramic_atom_angstrom": 1.24, "first_layer_to_nearest_ceramic_atom": {"Ni–N": {"least_angstrom": 1.74, "mean_angstrom": 2.17, "film_atoms": 16, "film_atoms_near_the_least": 12, "near_means_within_angstrom": 0.35}, "Ni–Mo": {"least_angstrom": 2.63, "mean_angstrom": 2.75, "film_atoms": 16, "film_atoms_near_the_least": 14, "near_means_within_angstrom": 0.35}}, "in_the_top_angstrom_of_a_cell_of_the_bare_face": "2 N", "area_angstrom2": 85.1, "film_principal_strains": [0.0111, 0.0111], "angle_as_laid_between_film_shortest_in_plane_bond_and_face_shortest_repeat_degrees": 30.0, "k_mesh": [3, 3, 1], "crystals": ["MoN is indexed in P63mc, with a = 5.723 Å, c = 5.630 Å, as DFT relaxed it. It started from the Crystallography Open Database's entry 1532798, which PET-MAD relaxed first."], "structure_relaxed_by_PET_MAD": {"cell_angstrom": [[-8.585, 4.957, 0.0], [-0.0, -9.913, 0.0], [0.0, 0.0, 29.071]], "elements": ["N", "N", "N", "N", "N", "N", "N", "N", "N", "Mo", "Mo", "Mo", "Mo", "Mo", "Mo", "Mo", "Mo", "Mo", "Mo", "Mo", "Mo", "N", "N", "N", "N", "N", "N", "N", "N", "N", "N", "N", "N", "Mo", "Mo", "Mo", "Mo", "Mo", "Mo", "Mo", "Mo", "Mo", "Mo", "Mo", "Mo", "N", "N", "N", "N", "N", "N", "N", "N", "N", "N", "N", "N", "Mo", "Mo", "Mo", "Mo", "Mo", "Mo", "Mo", "Mo", "Mo", "Mo", "Mo", "Mo", "N", "N", "N", "N", "N", "N", "N", "N", "N", "N", "N", "N", "Mo", "Mo", "Mo", "Mo", "Mo", "Mo", "Mo", "Mo", "Mo", "Mo", "Mo", "Mo", "N", "N", "N", "Ni", "Ni", "Ni", "Ni", "Ni", "Ni", "Ni", "Ni", "Ni", "Ni", "Ni", "Ni", "Ni", "Ni", "Ni", "Ni", "Ni", "Ni", "Ni", "Ni", "Ni", "Ni", "Ni", "Ni", "Ni", "Ni", "Ni", "Ni", "Ni", "Ni", "Ni", "Ni", "Ni", "Ni", "Ni", "Ni", "Ni", "Ni", "Ni", "Ni", "Ni", "Ni", "Ni", "Ni", "Ni", "Ni", "Ni", "Ni", "Ni", "Ni", "Ni", "Ni", "Ni", "Ni", "Ni", "Ni", "Ni", "Ni", "Ni", "Ni", "Ni", "Ni", "Ni", "Ni"], "positions_angstrom": [[-5.732, -1.66, 5.509], [-0.009, -1.66, 5.509], [-2.871, -6.616, 5.509], [-1.429, -4.122, 5.507], [-4.291, 0.835, 5.507], [-7.153, -4.122, 5.507], [-1.439, -9.08, 5.5], [-4.301, -4.124, 5.5], [-7.163, 0.833, 5.5], [-2.863, -4.957, 6.669], [-5.725, -0.0, 6.669], [-0.001, -0.0, 6.669], [-7.198, 2.454, 6.607], [-1.475, -7.459, 6.607], [-4.337, -2.502, 6.607], [-1.388, -2.505, 6.612], [-4.25, 2.451, 6.612], [-7.111, -2.505, 6.612], [-0.003, -4.912, 6.61], [-2.865, 0.045, 6.61], [-5.726, -4.912, 6.61], [-2.858, -1.658, 7.914], [-5.72, 3.298, 7.914], [-8.582, -1.658, 7.914], [-1.422, -4.136, 8.093], [-4.283, 0.82, 8.093], [-7.145, -4.136, 8.093], [-7.176, 0.84, 8.061], [-1.452, -9.073, 8.061], [-4.314, -4.116, 8.061], [-8.584, 3.303, 8.106], [-2.861, -6.61, 8.106], [-5.722, -1.653, 8.106], [-2.931, -4.899, 9.484], [-5.793, 0.058, 9.484], [-0.07, -9.855, 9.484], [-1.541, -2.44, 9.449], [-4.403, 2.517, 9.449], [-7.264, -2.44, 9.449], [-2.814, -0.127, 9.457], [-5.675, -5.083, 9.457], [-8.537, -0.127, 9.457], [-4.172, -2.451, 9.453], [-7.034, 2.506, 9.453], [-1.311, -7.408, 9.453], [-0.0, -3.304, 10.747], [-2.862, 1.652, 10.747], [-5.723, -3.304, 10.747], [-4.293, -0.826, 10.925], [-7.155, 4.131, 10.925], [-1.432, -5.782, 10.925], [-2.862, -3.305, 10.925], [-5.723, 1.651, 10.925], [-0.0, -8.262, 10.925], [-1.43, -0.826, 10.925], [-4.292, -5.782, 10.925], [-7.154, -0.826, 10.925], [-2.821, -5.038, 12.333], [-5.684, -0.072, 12.316], [-8.539, -5.037, 12.301], [-7.262, 2.463, 12.301], [-1.544, -7.445, 12.263], [-4.396, -2.503, 12.284], [-1.332, -2.502, 12.31], [-4.202, 2.469, 12.307], [-7.05, -2.494, 12.297], [-0.052, -4.824, 12.28], [-2.918, 0.13, 12.257], [-5.767, -4.839, 12.274], [-2.856, -1.658, 13.656], [-5.759, -6.612, 13.689], [-0.014, -6.592, 13.663], [-1.464, -4.133, 13.76], [-4.31, 0.856, 13.734], [-7.164, -4.13, 13.738], [-7.161, 0.844, 13.724], [-1.413, -9.09, 13.612], [-4.279, -4.152, 13.718], [-0.093, -1.615, 16.283], [-2.894, -6.682, 16.266], [-5.776, -1.675, 16.012], [-2.866, -4.932, 15.135], [-5.716, 0.036, 15.057], [-0.021, -9.904, 15.025], [-1.483, -2.485, 15.101], [-4.358, -7.427, 15.1], [-7.235, -2.488, 15.053], [-2.89, -0.027, 15.03], [-5.756, -4.982, 15.1], [-8.622, -0.022, 15.102], [-4.277, -2.465, 15.018], [-7.155, 2.495, 15.111], [-1.462, -7.426, 14.979], [-7.213, 0.744, 16.343], [-1.499, -9.088, 16.089], [-4.416, -4.097, 16.341], [-10.06, -11.515, 17.538], [-10.103, -4.141, 17.82], [-7.974, -12.82, 17.56], [-10.128, -6.603, 17.604], [-7.888, -5.376, 17.565], [-14.433, -9.086, 17.605], [-10.075, -9.075, 17.278], [-7.96, -7.877, 17.59], [-14.361, -1.654, 17.289], [-12.253, -10.352, 17.596], [-7.955, -10.375, 17.614], [-14.355, -4.093, 17.597], [-12.248, -2.928, 17.606], [-14.385, -6.621, 17.769], [-12.268, -5.375, 17.521], [-12.192, -7.837, 17.584], [-11.525, -11.566, 19.594], [-11.567, -4.139, 19.634], [-9.379, -12.774, 19.632], [-11.532, -6.604, 19.559], [-9.358, -5.403, 19.645], [-7.244, -14.049, 19.562], [-11.506, -9.092, 19.566], [-9.39, -7.873, 19.564], [-7.212, -6.618, 19.565], [-13.682, -10.351, 19.566], [-9.401, -10.308, 19.555], [-7.238, -9.088, 19.605], [-13.688, -2.87, 19.565], [-7.26, -11.577, 19.624], [-13.671, -5.353, 19.623], [-13.656, -7.876, 19.636], [-12.962, -1.657, 21.569], [-12.962, -4.135, 21.569], [-10.816, -2.896, 21.569], [-12.962, -6.613, 21.569], [-10.816, -5.374, 21.569], [-8.67, -4.135, 21.569], [-12.962, -9.092, 21.569], [-10.816, -7.852, 21.569], [-8.67, -6.613, 21.569], [-6.523, -5.374, 21.569], [-10.816, -10.331, 21.569], [-8.67, -9.092, 21.569], [-6.523, -7.852, 21.569], [-8.67, -11.57, 21.569], [-6.523, -10.331, 21.569], [-6.523, -12.809, 21.569], [-10.1, -11.57, 23.57], [-10.1, -4.135, 23.57], [-7.954, -12.809, 23.57], [-10.1, -6.613, 23.57], [-7.954, -5.374, 23.57], [-14.393, -9.092, 23.57], [-10.1, -9.092, 23.57], [-7.954, -7.852, 23.57], [-14.393, -1.657, 23.57], [-12.247, -10.331, 23.57], [-7.954, -10.331, 23.57], [-14.393, -4.135, 23.57], [-12.247, -2.896, 23.57], [-14.393, -6.613, 23.57], [-12.247, -5.374, 23.57], [-12.247, -7.852, 23.57]]}, "structure_relaxed_by_DFT": {"cell_angstrom": [[-8.585, 4.957, 0.0], [-0.0, -9.913, 0.0], [0.0, 0.0, 29.071]], "elements": ["N", "N", "N", "N", "N", "N", "N", "N", "N", "Mo", "Mo", "Mo", "Mo", "Mo", "Mo", "Mo", "Mo", "Mo", "Mo", "Mo", "Mo", "N", "N", "N", "N", "N", "N", "N", "N", "N", "N", "N", "N", "Mo", "Mo", "Mo", "Mo", "Mo", "Mo", "Mo", "Mo", "Mo", "Mo", "Mo", "Mo", "N", "N", "N", "N", "N", "N", "N", "N", "N", "N", "N", "N", "Mo", "Mo", "Mo", "Mo", "Mo", "Mo", "Mo", "Mo", "Mo", "Mo", "Mo", "Mo", "N", "N", "N", "N", "N", "N", "N", "N", "N", "N", "N", "N", "Mo", "Mo", "Mo", "Mo", "Mo", "Mo", "Mo", "Mo", "Mo", "Mo", "Mo", "Mo", "N", "N", "N", "Ni", "Ni", "Ni", "Ni", "Ni", "Ni", "Ni", "Ni", "Ni", "Ni", "Ni", "Ni", "Ni", "Ni", "Ni", "Ni", "Ni", "Ni", "Ni", "Ni", "Ni", "Ni", "Ni", "Ni", "Ni", "Ni", "Ni", "Ni", "Ni", "Ni", "Ni", "Ni", "Ni", "Ni", "Ni", "Ni", "Ni", "Ni", "Ni", "Ni", "Ni", "Ni", "Ni", "Ni", "Ni", "Ni", "Ni", "Ni", "Ni", "Ni", "Ni", "Ni", "Ni", "Ni", "Ni", "Ni", "Ni", "Ni", "Ni", "Ni", "Ni", "Ni", "Ni", "Ni"], "positions_angstrom": [[-5.732, -1.66, 5.509], [-0.009, -1.66, 5.509], [-2.871, -6.616, 5.509], [-1.429, -4.122, 5.507], [-4.291, 0.835, 5.507], [-7.153, -4.122, 5.507], [-1.439, -9.08, 5.5], [-4.301, -4.124, 5.5], [-7.163, 0.833, 5.5], [-2.863, -4.957, 6.669], [-5.725, -0.0, 6.669], [-0.001, -0.0, 6.669], [-7.198, 2.454, 6.607], [-1.475, -7.459, 6.607], [-4.337, -2.502, 6.607], [-1.388, -2.505, 6.612], [-4.25, 2.451, 6.612], [-7.111, -2.505, 6.612], [-0.003, -4.912, 6.61], [-2.865, 0.045, 6.61], [-5.726, -4.912, 6.61], [-2.858, -1.658, 7.914], [-5.72, 3.298, 7.914], [-8.582, -1.658, 7.914], [-1.422, -4.136, 8.093], [-4.283, 0.82, 8.093], [-7.145, -4.136, 8.093], [-7.176, 0.84, 8.061], [-1.452, -9.073, 8.061], [-4.314, -4.116, 8.061], [-8.584, 3.303, 8.106], [-2.861, -6.61, 8.106], [-5.722, -1.653, 8.106], [-2.931, -4.899, 9.484], [-5.793, 0.058, 9.484], [-0.07, -9.855, 9.484], [-1.541, -2.44, 9.449], [-4.403, 2.517, 9.449], [-7.264, -2.44, 9.449], [-2.814, -0.127, 9.457], [-5.675, -5.083, 9.457], [-8.537, -0.127, 9.457], [-4.172, -2.451, 9.453], [-7.034, 2.506, 9.453], [-1.311, -7.408, 9.453], [0.0, -3.304, 10.747], [-2.862, 1.652, 10.747], [-5.723, -3.304, 10.747], [-4.293, -0.826, 10.925], [-7.155, 4.131, 10.925], [-1.432, -5.782, 10.925], [-2.862, -3.305, 10.925], [-5.723, 1.651, 10.925], [0.0, -8.262, 10.925], [-1.43, -0.826, 10.925], [-4.292, -5.782, 10.925], [-7.154, -0.826, 10.925], [-2.835, -4.971, 12.284], [-5.694, -0.016, 12.273], [-8.553, -4.976, 12.257], [-7.219, 2.401, 12.272], [-1.509, -7.502, 12.238], [-4.357, -2.556, 12.258], [-1.389, -2.536, 12.274], [-4.257, 2.434, 12.275], [-7.104, -2.527, 12.265], [-0.029, -4.826, 12.295], [-2.884, 0.131, 12.273], [-5.744, -4.842, 12.292], [-2.846, -1.64, 13.69], [-5.752, -6.606, 13.712], [-0.004, -6.582, 13.68], [-1.458, -4.117, 13.791], [-4.293, 0.862, 13.773], [-7.155, -4.112, 13.767], [-7.168, 0.854, 13.744], [-1.425, -9.079, 13.658], [-4.284, -4.146, 13.738], [-0.064, -1.596, 16.268], [-2.88, -6.647, 16.248], [-5.739, -1.637, 16.021], [-2.875, -4.92, 15.122], [-5.723, 0.057, 15.049], [-0.009, -9.888, 15.024], [-1.462, -2.45, 15.092], [-4.328, -7.409, 15.093], [-7.2, -2.453, 15.052], [-2.852, -0.003, 15.064], [-5.728, -4.957, 15.104], [-8.593, -0.006, 15.104], [-4.28, -2.465, 15.01], [-7.176, 2.49, 15.1], [-1.464, -7.408, 14.977], [-7.184, 0.784, 16.352], [-1.434, -9.038, 16.111], [-4.382, -4.079, 16.357], [-10.064, -11.504, 17.575], [-10.122, -4.131, 17.848], [-7.992, -12.817, 17.543], [-10.146, -6.595, 17.615], [-7.897, -5.362, 17.601], [-14.449, -9.081, 17.612], [-10.073, -9.076, 17.371], [-7.963, -7.858, 17.624], [-14.367, -1.648, 17.373], [-12.257, -10.342, 17.626], [-7.959, -10.361, 17.639], [-14.346, -4.079, 17.616], [-12.252, -2.921, 17.63], [-14.403, -6.611, 17.789], [-12.276, -5.371, 17.52], [-12.185, -7.821, 17.6], [-11.535, -11.557, 19.624], [-11.579, -4.135, 19.664], [-9.387, -12.764, 19.654], [-11.542, -6.588, 19.588], [-9.365, -5.388, 19.671], [-7.255, -14.029, 19.591], [-11.526, -9.08, 19.605], [-9.404, -7.843, 19.596], [-7.231, -6.608, 19.606], [-13.696, -10.323, 19.6], [-9.4, -10.3, 19.599], [-7.245, -9.077, 19.635], [-13.687, -2.864, 19.608], [-7.273, -11.574, 19.648], [-13.683, -5.342, 19.648], [-13.662, -7.858, 19.66], [-12.97, -1.642, 21.607], [-12.97, -4.12, 21.607], [-10.824, -2.881, 21.607], [-12.97, -6.599, 21.607], [-10.824, -5.36, 21.607], [-8.677, -4.12, 21.607], [-12.97, -9.077, 21.607], [-10.824, -7.838, 21.607], [-8.677, -6.599, 21.607], [-6.531, -5.36, 21.607], [-10.824, -10.316, 21.607], [-8.677, -9.077, 21.607], [-6.531, -7.838, 21.607], [-8.677, -11.555, 21.607], [-6.531, -10.316, 21.607], [-6.531, -12.795, 21.607], [-10.108, -11.556, 23.608], [-10.108, -4.12, 23.608], [-7.962, -12.795, 23.608], [-10.108, -6.599, 23.608], [-7.962, -5.36, 23.608], [-14.401, -9.077, 23.608], [-10.108, -9.077, 23.608], [-7.962, -7.838, 23.608], [-14.401, -1.642, 23.608], [-12.255, -10.316, 23.608], [-7.962, -10.316, 23.608], [-14.401, -4.12, 23.608], [-12.254, -2.881, 23.608], [-14.401, -6.599, 23.608], [-12.254, -5.36, 23.608], [-12.254, -7.838, 23.608]]}, "run_times": ["search of a film's placings with PET-MAD (160 atoms): 138 s on 16 vCPUs (Intel Xeon).", "r²SCAN+rVV10 relaxation of a slab (160 atoms): 1,089 s on 60 vCPUs (AMD EPYC).", "r²SCAN+rVV10 relaxation of a slab, 4 runs (64 to 96 atoms): 63 to 743 s each on 16 vCPUs (AMD EPYC, Intel Xeon)."]}